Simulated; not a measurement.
{"formula": "MgWO4", "space_group": "P2/c", "property": "the optical frequencies, with the atoms that move in each", "method": {"name": "lattice dynamics at Γ, starting from the crystal as relaxed in MS2", "program": "VASP 6.6.1", "run_in": "MS2", "as_run": ["VASP calculated the vibrations at Γ from displacements in MS2, for the relaxed crystal."], "in_general": "The harmonic frequencies at the zone centre of the primitive cell are calculated in the ground state's own method and magnetic order, for a metal or an insulator. They leave out the longitudinal shift, anharmonicity and the rest of the zone, so they can't show that a crystal is stable. Against 15 or more crystals' measurements, r²SCAN's and HSE06's highest frequency was typically 2 or 3% off, more if soft. Our DFT code gives the force constants, or VASP the forces on displaced atoms, from which our own scripts take them. The scripts impose the crystal's symmetry and the acoustic sum rule, and find the modes."}, "notes": ["VASP calculated the vibrations at Γ from displacements in MS2, for the relaxed crystal."], "structure": {"cell": {"a": 4.681, "b": 5.675, "c": 4.916, "beta": 90.6}, "sites": [["Mg", "2e", 0, 0.1708, 0.25], ["W", "2f", 0.5, 0.6815, 0.25], ["O", "4g", 0.2422, 0.1227, 0.5997], ["O", "4g", 0.2838, 0.3929, 0.0643]], "relaxed_in": "MS2", "starting_structure": "a measured one from the Crystallography Open Database"}, "values": {"lowest_optical_vibration_at_Γ_in_cm⁻¹": 99, "highest_vibration_at_Γ_without_the_longitudinal_shift_in_cm⁻¹": 920}, "notes_on_the_results": {"notes": ["Optical vibrations at Γ in cm⁻¹, each with the element that has the largest share of its kinetic energy: 99 (90% W), 151 (80% W), 185 (50% W), 192 (71% O), 216 (56% O), 242 (76% O), 264 (80% Mg), 266 (83% Mg), 273 (84% O), 283 (53% Mg), 296 (71% O), 301 (71% Mg), 312 (95% O), 334 (93% O), 342 (90% O), 356 (68% Mg), 356 (95% O), 362 (61% Mg), 396 (67% O), 417 (96% O), 442 (98% O), 468 (94% O), 509 (96% O), 513 (97% O), 549 (99% O), 571 (89% O), 679 (96% O), 682 (96% O), 715 (97% O), 787 (89% O), 815 (92% O), 872 (99% O), 920 (96% O). In a polar crystal these are the transverse frequencies.", "Each element's frequency in cm⁻¹, if one of its atoms moved in every primitive cell, all in step, with the other atoms held, as a root mean square over sites and directions: Mg 303, W 258 and O 527. The root mean square of all the frequencies at Γ, with the three acoustic ones as zero, is 460 cm⁻¹."]}, "run_times": {"this_calculation": ["VASP, MS2 forces in one displaced cell for Γ phonons, 20 runs (12 atoms, 72 k-points): 66 s to 2.0 min each on 16 vCPUs, summing to 32 min."]}}